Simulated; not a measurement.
{"formula": "Sr2P6O17", "space_group": "P2_1", "property": "point defect", "of": {"defect": "O vacancy", "site": ["O", "2a", 0.4564, 0.5155, 0.5623]}, "method": {"name": "HSE06 supercell at one k-point, with the atoms held where r²SCAN left them after a search in PBEsol, and corrected for its size", "program": "VASP 6.6.1, with our DFT code for the band gap and the permittivities, and pydefect 0.10.1 for the correction", "known_error": "Seven anion vacancies' levels were 0.5 eV from measured ones on average."}, "notes": ["Only the nearest neighbours are listed, so longer bonds may be left out.", "The remaining notes are on the crystal's structure and ground state.", "The gap in r²SCAN is typically 20 to 30% too narrow, by our tests."], "caution": "Some of these results are doubtful; see the notes after them.", "structure": {"cell": {"a": 7.189, "b": 13.318, "c": 7.204, "beta": 105.33}, "sites": [["Sr", "2a", 0.19, 0, 0.3784], ["Sr", "2a", 0.2155, 0.7143, 0.6716], ["P", "2a", 0.0134, 0.7799, 0.1016], ["P", "2a", 0.2425, 0.4595, 0.0228], ["P", "2a", 0.2592, 0.4911, 0.4466], ["P", "2a", 0.318, 0.2695, 0.4985], ["P", "2a", 0.3243, 0.9666, 0.8817], ["P", "2a", 0.34, 0.1811, 0.8839], ["O", "2a", 0.079, 0.8212, 0.3], ["O", "2a", 0.0946, 0.552, 0.4727], ["O", "2a", 0.1238, 0.1846, 0.8908], ["O", "2a", 0.1443, 0.5239, 0.8617], ["O", "2a", 0.1464, 0.7505, 0.9882], ["O", "2a", 0.1521, 0.3537, 0.031], ["O", "2a", 0.1693, 0.1924, 0.4134], ["O", "2a", 0.2064, 0.3754, 0.4618], ["O", "2a", 0.2269, 0.979, 0.0359], ["O", "2a", 0.2553, 0.5065, 0.2223], ["O", "2a", 0.2469, 0.9033, 0.7091], ["O", "2a", 0.3517, 0.076, 0.7856], ["O", "2a", 0.3634, 0.2614, 0.7338], ["O", "2a", 0.4564, 0.5155, 0.5623], ["O", "2a", 0.455, 0.435, 0.0198], ["O", "2a", 0.479, 0.1921, 0.0709], ["O", "2a", 0.4942, 0.7748, 0.5459]], "relaxed_in": "r²SCAN", "starting_structure": "a measured one from the Crystallography Open Database"}, "values": {"host_band_gap_eV": 7.49, "stable_charges": [2, 0], "further_charges_may_be_stable": true, "transition_levels": [{"charges": "+2/0", "above_valence_band_eV": 2.67, "below_conduction_band_eV": 4.82}]}, "ground_state": {"method": "r²SCAN", "program": "our DFT code", "energy_above_hull_meV_per_atom": 0, "magnetic_order": "none"}, "notes_on_the_results": {"notes": ["Charges from +2 to 0 were calculated, in a supercell of 100 atoms whose images lie 8.7 Å apart. There, at one mean-value k-point, away from Γ, VASP relaxed eight defect structures with PBEsol, and then, with r²SCAN, the best at each charge that the defect held. A relaxation stops, often at its first step in the second functional, once it is predicted to gain under 4 meV more in the first or 8 meV in the second, and that gain is counted. One that runs out of steps may have up to 50 meV left. The size correction (after Kumagai and Oba) uses a static permittivity of 5.6 to 7.1 by axis. Of two sites it is on the one that is lowest at a charge of +2, by 3.72 eV in PBEsol. Its other charges were started only there, and on another site its levels may differ. Of the 17 sites that O has, only three were calculated.", "VASP then ran HSE06 on three of the defect's structures and on the perfect cell, with the atoms held. Those are the states that were stable in r²SCAN or might become so, and the hybrid hasn't tested any other charge. The valence-band top is the perfect cell's highest level, moved by r²SCAN's step from its k-point to the true top, and the gap of 7.5 eV is HSE06's by our DFT code.", "As the Fermi level rises through the gap, the defect's charge goes from +2 to 0. (+2/0) lies 2.67 eV above the valence-band top and 4.82 eV below the conduction-band bottom. It takes more than one electron at once (negative U), and there the charge +1 lies 0.82 eV higher. No negative state was found to be stable in the gap.", "Counting from the valence-band top, the study from r²SCAN's energies, in the same gap, has (+2/0) at 2.61 eV.", "At a charge of +2, one P atom nearby moves 1.3 Å away from the site, and then has 4 O at 1.46 to 1.62 Å. At a charge of 0, its nearest P (at first 1.48 Å away) moves about 0.3 Å inwards.", "It didn't settle on every site, so a lower one may have been missed. No run was made at a negative charge, since the search stops where PBEsol shows no level of the defect's own for more electrons, so such a state isn't ruled out.", "HSE06 often makes so wide a gap too narrow, by a few tenths of an eV or, in the widest, by over 2 eV, so levels may lie further from one edge or both than is given, and one just inside the true gap may be missed."]}, "run_times": {"this_property": ["Our DFT code, r²SCAN single point (50 atoms, 20 k-points): 15 s on 16 vCPUs (AMD EPYC).", "Our DFT code, HSE06 single point with band energies (50 atoms, 12 k-points, bands at 1 k-point): 4.1 min on 32 vCPUs (AMD EPYC).", "Our DFT code, r²SCAN single point with band energies (50 atoms, 32 k-points, bands at 4 k-points): 25 s on 16 vCPUs (AMD EPYC).", "Our DFT code, r²SCAN DFPT Γ-point phonons, permittivity and Born charges with their ground state (50 atoms, 20 k-points, further k-points of its own for the field's response): 7.2 min on 16 vCPUs (AMD EPYC).", "pydefect, finite-size charge corrections, 10 runs: 2 to 3 s each on 4 vCPUs, summing to 23 s.", "Its runs, timed or not, include those on the perfect crystal, and the semilocal search for the defect's structures."]}}